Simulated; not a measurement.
{"formula": "ZrMnP", "space_group": "Pnma", "property": "vacancy", "of": {"defect": "P vacancy", "charge": 0}, "method": {"name": "r²SCAN supercell, relaxed in a fixed cell", "program": "dft", "known_error": "In 25 pure metals the vacancy's energy was 0.3 eV from the measured one on average and up to 1.1 eV off; no alloy or metallic compound was checked, and of magnetic compounds only two oxides, whose O vacancies were 0.3 and 0.9 eV too high."}, "notes": ["It is in a ferromagnetic supercell of 48 atoms that repeats every 9.7 Å.", "In the compound the chemical potential of P is at most its element's, and wherever it is lower, the vacancy costs less by as much.", "The remaining notes are on the crystal's structure and ground state.", "r²SCAN can give a metal moments that are too large, or that the real one lacks, and can choose the wrong order."], "caution": "The crystal's structure or ground state is in some doubt; see the notes after the results.", "structure": {"cell": {"a": 6.451, "b": 3.631, "c": 7.586}, "sites": [["Zr", "4c", 0.033, 0.25, 0.1761], ["Mn", "4c", 0.1346, 0.25, 0.5598], ["P", "4c", 0.2652, 0.25, 0.8721]], "relaxed_in": "r²SCAN", "starting_structure": "a calculated one from the Materials Project"}, "values": {"formation_energy_with_its_atom_put_in_its_element_eV": 4.62, "the_same_with_no_atom_moved_eV": 4.7, "element_as": "black P (space group Cmce; measured enthalpies usually start from red P or else from white P, which lies higher)", "change_of_net_moment_muB": 1.4}, "ground_state": {"method": "r²SCAN", "program": "dft", "energy_above_hull_meV_per_atom": 0, "magnetic_order": "ferromagnetic", "kind_of_order_is_decided_in_this_method": false}, "notes_on_the_results": {"notes": ["Relaxing moves the nearest atoms: 4 Mn by between 0.09 Å inwards and 0.02 Å outwards; 5 Zr by under 0.01 Å on average.", "A learned potential (PET-OMat) gave DFT its first guess, and found no other low minimum by pushing the atoms around this vacancy.", "The remaining notes are on the crystal's structure and ground state.", "Learned potentials relaxed some other structures of this formula and put them higher, and DFT didn't calculate them, so one may still be lower.", "The magnetic order is undecided, since the lowest states are too close to rank with confidence."]}, "run_times": {"this_property": ["The learned potential PET-OMat, relaxations of a supercell with a vacancy (47 atoms, 1 defect position): 30 s on 16 vCPUs (Intel Xeon).", "r²SCAN relaxation in a fixed cell, 2 runs (3×3×3 k-mesh, spin-polarised): 63 s (48 atoms, 4 steps) and 72 s (47 atoms, 5 steps) on 16 vCPUs (AMD EPYC).", "r²SCAN single point, 3 runs (spin-polarised): from 25 s (12 atoms, 864 k-points) to 4.0 min (47 atoms, 6×6×6 k-mesh) on 16 vCPUs (AMD EPYC), summing to 5.2 min.", "r²SCAN single point (12 atoms, 108 k-points, spin-polarised): 13 s on 4 vCPUs (AMD EPYC).", "Together these used 2.1 vCPU-hours.", "Its runs, timed or not, include those on the perfect crystal, but not any shared ones behind its element's energy."]}}